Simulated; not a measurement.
{"material": "amorphous Si₆₀Al₄₀ oxynitride with 22% N", "family": "silicate glasses and oxynitrides", "design": {"base": "Si", "second": "Al", "second_percent": 40, "third": null, "third_percent": 0, "fourth": null, "fourth_percent": 0, "nitrogen": 22}, "nominal_atomic_percent": {"Al": 15.26, "N": 13.61, "O": 48.25, "Si": 22.89}, "method": "The learned potential PET-MAD-S 1.6 cooled 6 melts of about 99 atoms (starting temperature 3900 to 4200 K) at 86 to 93 K/ps, with its pressure corrected to DFT's, to 45% of their starting temperature, and then to 300 K in a few ps. r²SCAN+rVV10 then relaxed each glass's atoms and volume at 0 K. Springs kept the hot anions from pairing. So fast a quench leaves more disorder than a real glass has, and the composition may really crystallise or unmix. VASP then calculated the cells in r²SCAN+rVV10 at one k-point, without spin. A cell counts as relaxed if no force is over 0.15 eV/Å. A learned potential proposes how the ions follow a strain or a field, and directions in which it slides are pinned. That can leave one cell's modulus a fifth too high. The moduli are Voigt's averages, an upper bound. Neighbours are counted within 1.32 times the cation's usual distance to its three nearest anions, and their means are over the cations. The mean bond length averages each kind of bond's median. The formation energy is from the elements' crystals and molecules, whose runs had their own cutoff and k-meshes, with no correction. The electrons' responses are plain r²SCAN's. The spectrum is of independent electrons on a finer mesh, with the empty bands raised by HSE06's shift. Tauc's line is fitted where α is 30,000 to 200,000 per cm, and no gap is given where it ends well below the cells' lowest transitions. The index is at 633 nm, from ε∞ in a finite field, with that spectrum's dispersion.", "check_against_measurements": {"summary": "Against measurements on dense films and bulk glasses of oxides and oxynitrides, this method's mean error, and its root-mean-square error in a change, were: density 1% low and 5% (45 cases); Young's modulus 18% low and 21% (29 cases); index 1% high and 3% (34 cases); dielectric constant κ 3% low and 37% (76 cases); Tauc gap 13% low and 23% (31 cases, and 1 with no value). Over amorphous materials of all sorts, they were 1% high and 2% for 50 bond lengths, and 1% high and 13% for 53 coordination numbers. No formation energy or thermal conductivity was compared.", "properties": {"density": {"bar": "met", "least_change_taken_as_resolved": "12%"}, "Young's modulus": {"bar": "missed, with an error in a change of 21% (23% among films), against a bar of 11% and 64% for predicting no change", "least_change_taken_as_resolved": "26%"}, "refractive index": {"bar": "missed, with an error in a change of 4.1% among films, against a bar of 3.5% and 19% for predicting no change", "least_change_taken_as_resolved": "7%"}, "dielectric constant κ": {"bar": "missed, with an error in a change of 37% (45% among films), against a bar of 15% and 90% for predicting no change", "least_change_taken_as_resolved": "45%"}, "Tauc gap": {"bar": "missed, with an error in a change of 23%, against a bar of 9% and 39% for predicting no change", "least_change_taken_as_resolved": "26%"}, "mean bond length": {"bar": "missed, with an error in a change of 2.7% among films, against a bar of 2% and 22% for predicting no change", "least_change_taken_as_resolved": "4%"}, "mean coordination number": {"bar": "missed, with an error in a change of 13% (15% among films), against a bar of 10% and 69% for predicting no change", "least_change_taken_as_resolved": "17%"}}}, "density_g_per_cm3": {"mean": 2.826, "standard_error": 0.025, "cells": 6}, "youngs_modulus_gpa": {"mean": 136.23, "standard_error": 6.673, "cells": 6}, "refractive_index": {"mean": 1.686, "standard_error": 0.005, "cells": 4}, "static_dielectric_constant": {"mean": 7.166, "standard_error": 0.342, "cells": 4}, "tauc_gap_ev": {"mean": 5.751, "standard_error": 0.106, "cells": 4}, "mean_coordination": {"mean": 4.154, "standard_error": 0.026, "cells": 6}, "mean_bond_length_angstrom": {"mean": 1.73, "standard_error": 0.005, "cells": 6}, "formation_energy_ev_per_atom": {"mean": -2.564, "standard_error": 0.009, "cells": 6}, "reuss_lower_bound_on_youngs_modulus_gpa": 125.451, "neighbours": {"Al": {"N": {"number": 0.967, "median_distance_angstrom": 1.876}, "O": {"number": 3.396, "median_distance_angstrom": 1.818}}, "N": {"Al": {"number": 1.086, "median_distance_angstrom": 1.876}, "Si": {"number": 2.049, "median_distance_angstrom": 1.71}}, "O": {"Al": {"number": 1.077, "median_distance_angstrom": 1.818}, "Si": {"number": 1.324, "median_distance_angstrom": 1.634}}, "Si": {"N": {"number": 1.221, "median_distance_angstrom": 1.71}, "O": {"number": 2.794, "median_distance_angstrom": 1.634}}}, "spectrum": {"note": "Near and below the gap it includes the defect states that so fast a quench leaves.", "photon_energy_ev": [4.8, 5.3, 5.8, 6.3, 6.8, 7.3, 7.8, 8.3, 8.8], "epsilon_2": [0.001, 0.013, 0.039, 0.128, 0.259, 0.433, 0.752, 1.098, 1.489]}, "notes_on_the_results": {"remarks": ["HSE06's highest filled and lowest empty levels at Γ, which may be a defect's, lie 4.78, 5.21, 4.93, 5.15 eV apart in the cells. It puts the six levels on each side of the gap 1.01 eV further apart, on average, than r²SCAN does.", "Tauc's line is fitted to the cells' mean r²SCAN spectrum of independent electrons, raised by that much, where α is 30,000 to 200,000 cm⁻¹. α first reaches 10,000 cm⁻¹ at 6.00 eV and 100,000 cm⁻¹ at 7.50 eV.", "The cells' own indices are 1.676, 1.694, 1.680, 1.694, and those cells' mean density is 2.827 g/cm³."]}, "run_times": ["melt and quench on the learned potential PET-MAD-S 1.6 (with VASP's single points, to correct its pressure), 6 runs (97 to 102 atoms): 5,448 to 7,301 s each on 4 vCPUs (AMD EPYC).", "r²SCAN+rVV10 relaxation in VASP, 6 runs (97 to 102 atoms): 221 to 422 s each on 16 vCPUs (AMD EPYC).", "r²SCAN response to a field in VASP, 4 runs (97 to 102 atoms): 771 to 1,265 s each on 16 vCPUs (AMD EPYC).", "r²SCAN+rVV10 force constants in VASP, 4 runs (97 to 102 atoms): 410 to 643 s each on 16 vCPUs (AMD EPYC).", "r²SCAN+rVV10 elastic constants in VASP, 6 runs (97 to 102 atoms): 535 to 1,799 s each on 16 vCPUs (AMD EPYC, Intel Xeon).", "HSE06 levels in VASP, 4 runs (97 to 102 atoms): 98 to 132 s each on 16 vCPUs (AMD EPYC, Intel Xeon).", "r²SCAN optical spectrum in VASP, 4 runs (97 to 102 atoms): 321 to 516 s each on 16 vCPUs (AMD EPYC, Intel Xeon)."]}